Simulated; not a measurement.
{"series": "recombinative desorption, as a guest atom changes (reaction: H* + H* → H₂(g); crystal: Ge; face: (001)-2×1; cover of the other sites: H; at neighbouring atoms of two dimers in one row (Ge–H and Ge–H))", "what_changes": "a guest atom", "about": "These values are gathered from the members' own records, and the series may have further members that aren't given here. A pair of members is compared in the methods that have both. The methods disagree on it if two put it in opposite orders, each by more than any stated margin, and it's otherwise too close to tell if one is within that margin. Signs are counted likewise. A percentage is null where the mean size is within the margin. Agreement between methods doesn't show that they're right.", "quantities": [{"quantity": "the barrier from the lowest earlier minimum on the surface to the saddle, in eV", "methods_and_checks": [{"for": ["none", "with one B atom as the first atom's partner in its dimer", "with one C atom as the first atom's partner in its dimer"], "about": "Plane-wave PAW DFT on slabs in the DFT code, with no zero-point terms. A learned potential proposed the structures, r²SCAN+rVV10 converged them, and any other method is a single point on those. This sort of step missed our check against measurements. Against 6 measured barriers to the desorption of H₂ from Si, Ge and diamond, and of HCl and HBr from Ge, with zero-point terms added and the lowest of our mechanisms for each, r²SCAN+rVV10 was off by 0.33 eV on average (15% of their mean size), and too high in 4. On the same structures the error was 0.34 eV (15%) in HSE06-D3(BJ), 0.43 eV (19%) in rev-vdW-DF2, 0.49 eV (21%) in RPBE. Of 8 differences over 0.3 eV between those cases, r²SCAN+rVV10 had the right sign in 8, and was off by 0.63 eV (39%) on average. Most of the references rest on desorption peaks with an assumed prefactor, and are uncertain by about 15%. The largest misses, on diamond, are each for one mechanism. RPBE has no dispersion term, so can put a state that dispersion binds, as it does a large adsorbed molecule, far too high. The methods' agreement is therefore also counted without it. A value “on a cluster” is a hybrid's on the slab, corrected to the named method on a cluster that is cut from it, and so isn't independent of that hybrid's."}, {"for": ["with one As atom as the first atom's partner in its dimer", "with one Ga atom as the first atom's partner in its dimer", "with one P atom as the first atom's partner in its dimer", "with one Sb atom as the first atom's partner in its dimer", "with one Sn atom as the first atom's partner in its dimer"], "about": "Plane-wave PAW DFT on slabs in the DFT code, with no zero-point terms. A learned potential proposed the structures, r²SCAN+rVV10 converged them, and any other method is a single point on those. This sort of step missed our check against measurements. Against 6 measured barriers to the desorption of H₂ from Si, Ge and diamond, and of HCl and HBr from Ge, with zero-point terms added and the lowest of our mechanisms for each, r²SCAN+rVV10 was off by 0.33 eV on average (15% of their mean size), and too high in 4. On the same structures the error was 0.34 eV (15%) in HSE06-D3(BJ), 0.43 eV (19%) in rev-vdW-DF2, 0.49 eV (21%) in RPBE. Of 8 differences over 0.3 eV between those cases, r²SCAN+rVV10 had the right sign in 8, and was off by 0.63 eV (39%) on average. Most of the references rest on desorption peaks with an assumed prefactor, and are uncertain by about 15%. The largest misses, on diamond, are each for one mechanism. RPBE has no dispersion term, so can put a state that dispersion binds, as it does a large adsorbed molecule, far too high. The methods' agreement is therefore also counted without it."}], "members": [{"member": "none", "r²SCAN+rVV10": 1.66, "HSE06-D3(BJ)": 1.72, "rev-vdW-DF2": 1.33, "RPBE": 1.4, "ωB97M-V on a cluster": 2.23}, {"member": "with one As atom as the first atom's partner in its dimer", "r²SCAN+rVV10": 1.64, "HSE06-D3(BJ)": 1.71, "rev-vdW-DF2": 1.32, "RPBE": 1.39}, {"member": "with one B atom as the first atom's partner in its dimer", "r²SCAN+rVV10": 1.6, "HSE06-D3(BJ)": 1.71, "rev-vdW-DF2": 1.3, "RPBE": 1.36, "ωB97M-V on a cluster": 2.2}, {"member": "with one C atom as the first atom's partner in its dimer", "r²SCAN+rVV10": 1.67, "HSE06-D3(BJ)": 1.77, "rev-vdW-DF2": 1.36, "RPBE": 1.42, "ωB97M-V on a cluster": 2.25}, {"member": "with one Ga atom as the first atom's partner in its dimer", "r²SCAN+rVV10": 1.63, "HSE06-D3(BJ)": 1.71, "rev-vdW-DF2": 1.32, "RPBE": 1.38}, {"member": "with one P atom as the first atom's partner in its dimer", "r²SCAN+rVV10": 1.64, "HSE06-D3(BJ)": 1.72, "rev-vdW-DF2": 1.33, "RPBE": 1.39}, {"member": "with one Sb atom as the first atom's partner in its dimer", "r²SCAN+rVV10": 1.66, "HSE06-D3(BJ)": 1.72, "rev-vdW-DF2": 1.34, "RPBE": 1.41}, {"member": "with one Sn atom as the first atom's partner in its dimer", "r²SCAN+rVV10": 1.67, "HSE06-D3(BJ)": 1.75, "rev-vdW-DF2": 1.36, "RPBE": 1.42}], "agreement": {"margin": 0.03, "all methods but RPBE and ωB97M-V on a cluster": {"on_each_member's_sign": {"agree": 8, "disagree": 0}, "on_each_pair's_order": {"agree": 4, "disagree": 0, "too_close_to_tell": 24}}, "all methods": {"on_each_member's_sign": {"agree": 8, "disagree": 0}, "on_each_pair's_order": {"agree": 4, "disagree": 0, "too_close_to_tell": 24}}, "HSE06-D3(BJ) against r²SCAN+rVV10": {"on_each_member's_sign": {"agree": 8, "disagree": 0}, "on_each_pair's_order": {"agree": 4, "disagree": 0, "too_close_to_tell": 24}, "mean_difference": 0.08, "mean_absolute_difference_as_percent_of_the_mean_size": 4.9, "mean_absolute_difference_in_changes_between_members_as_percent_of_their_mean_size": null}, "rev-vdW-DF2 against r²SCAN+rVV10": {"on_each_member's_sign": {"agree": 8, "disagree": 0}, "on_each_pair's_order": {"agree": 5, "disagree": 0, "too_close_to_tell": 23}, "mean_difference": -0.314, "mean_absolute_difference_as_percent_of_the_mean_size": 19.1, "mean_absolute_difference_in_changes_between_members_as_percent_of_their_mean_size": null}, "RPBE against r²SCAN+rVV10": {"on_each_member's_sign": {"agree": 8, "disagree": 0}, "on_each_pair's_order": {"agree": 6, "disagree": 0, "too_close_to_tell": 22}, "mean_difference": -0.25, "mean_absolute_difference_as_percent_of_the_mean_size": 15.2, "mean_absolute_difference_in_changes_between_members_as_percent_of_their_mean_size": null}, "ωB97M-V on a cluster against r²SCAN+rVV10": {"on_each_member's_sign": {"agree": 3, "disagree": 0}, "on_each_pair's_order": {"agree": 1, "disagree": 0, "too_close_to_tell": 2}, "mean_difference": 0.583, "mean_absolute_difference_as_percent_of_the_mean_size": 35.5, "mean_absolute_difference_in_changes_between_members_as_percent_of_their_mean_size": 42.9}}}, {"quantity": "the largest rise on the whole way from the reactants to the products, any desorption included, in eV", "methods_and_checks": [{"for": ["none", "with one B atom as the first atom's partner in its dimer", "with one C atom as the first atom's partner in its dimer"], "about": "Plane-wave PAW DFT on slabs in the DFT code, with no zero-point terms. A learned potential proposed the structures, r²SCAN+rVV10 converged them, and any other method is a single point on those. This sort of step missed our check against measurements. Against 6 measured barriers to the desorption of H₂ from Si, Ge and diamond, and of HCl and HBr from Ge, with zero-point terms added and the lowest of our mechanisms for each, r²SCAN+rVV10 was off by 0.33 eV on average (15% of their mean size), and too high in 4. On the same structures the error was 0.34 eV (15%) in HSE06-D3(BJ), 0.43 eV (19%) in rev-vdW-DF2, 0.49 eV (21%) in RPBE. Of 8 differences over 0.3 eV between those cases, r²SCAN+rVV10 had the right sign in 8, and was off by 0.63 eV (39%) on average. Most of the references rest on desorption peaks with an assumed prefactor, and are uncertain by about 15%. The largest misses, on diamond, are each for one mechanism. RPBE has no dispersion term, so can put a state that dispersion binds, as it does a large adsorbed molecule, far too high. The methods' agreement is therefore also counted without it. A value “on a cluster” is a hybrid's on the slab, corrected to the named method on a cluster that is cut from it, and so isn't independent of that hybrid's."}, {"for": ["with one As atom as the first atom's partner in its dimer", "with one Ga atom as the first atom's partner in its dimer", "with one P atom as the first atom's partner in its dimer", "with one Sb atom as the first atom's partner in its dimer", "with one Sn atom as the first atom's partner in its dimer"], "about": "Plane-wave PAW DFT on slabs in the DFT code, with no zero-point terms. A learned potential proposed the structures, r²SCAN+rVV10 converged them, and any other method is a single point on those. This sort of step missed our check against measurements. Against 6 measured barriers to the desorption of H₂ from Si, Ge and diamond, and of HCl and HBr from Ge, with zero-point terms added and the lowest of our mechanisms for each, r²SCAN+rVV10 was off by 0.33 eV on average (15% of their mean size), and too high in 4. On the same structures the error was 0.34 eV (15%) in HSE06-D3(BJ), 0.43 eV (19%) in rev-vdW-DF2, 0.49 eV (21%) in RPBE. Of 8 differences over 0.3 eV between those cases, r²SCAN+rVV10 had the right sign in 8, and was off by 0.63 eV (39%) on average. Most of the references rest on desorption peaks with an assumed prefactor, and are uncertain by about 15%. The largest misses, on diamond, are each for one mechanism. RPBE has no dispersion term, so can put a state that dispersion binds, as it does a large adsorbed molecule, far too high. The methods' agreement is therefore also counted without it."}], "members": [{"member": "none", "r²SCAN+rVV10": 1.66, "HSE06-D3(BJ)": 1.72, "rev-vdW-DF2": 1.33, "RPBE": 1.4, "ωB97M-V on a cluster": 2.23}, {"member": "with one As atom as the first atom's partner in its dimer", "r²SCAN+rVV10": 1.64, "HSE06-D3(BJ)": 1.71, "rev-vdW-DF2": 1.32, "RPBE": 1.39}, {"member": "with one B atom as the first atom's partner in its dimer", "r²SCAN+rVV10": 1.6, "HSE06-D3(BJ)": 1.71, "rev-vdW-DF2": 1.3, "RPBE": 1.36, "ωB97M-V on a cluster": 2.2}, {"member": "with one C atom as the first atom's partner in its dimer", "r²SCAN+rVV10": 1.67, "HSE06-D3(BJ)": 1.77, "rev-vdW-DF2": 1.36, "RPBE": 1.42, "ωB97M-V on a cluster": 2.25}, {"member": "with one Ga atom as the first atom's partner in its dimer", "r²SCAN+rVV10": 1.63, "HSE06-D3(BJ)": 1.71, "rev-vdW-DF2": 1.32, "RPBE": 1.38}, {"member": "with one P atom as the first atom's partner in its dimer", "r²SCAN+rVV10": 1.64, "HSE06-D3(BJ)": 1.72, "rev-vdW-DF2": 1.33, "RPBE": 1.39}, {"member": "with one Sb atom as the first atom's partner in its dimer", "r²SCAN+rVV10": 1.66, "HSE06-D3(BJ)": 1.72, "rev-vdW-DF2": 1.34, "RPBE": 1.41}, {"member": "with one Sn atom as the first atom's partner in its dimer", "r²SCAN+rVV10": 1.67, "HSE06-D3(BJ)": 1.75, "rev-vdW-DF2": 1.36, "RPBE": 1.42}], "agreement": {"margin": 0.03, "all methods but RPBE and ωB97M-V on a cluster": {"on_each_member's_sign": {"agree": 8, "disagree": 0}, "on_each_pair's_order": {"agree": 4, "disagree": 0, "too_close_to_tell": 24}}, "all methods": {"on_each_member's_sign": {"agree": 8, "disagree": 0}, "on_each_pair's_order": {"agree": 4, "disagree": 0, "too_close_to_tell": 24}}, "HSE06-D3(BJ) against r²SCAN+rVV10": {"on_each_member's_sign": {"agree": 8, "disagree": 0}, "on_each_pair's_order": {"agree": 4, "disagree": 0, "too_close_to_tell": 24}, "mean_difference": 0.08, "mean_absolute_difference_as_percent_of_the_mean_size": 4.9, "mean_absolute_difference_in_changes_between_members_as_percent_of_their_mean_size": null}, "rev-vdW-DF2 against r²SCAN+rVV10": {"on_each_member's_sign": {"agree": 8, "disagree": 0}, "on_each_pair's_order": {"agree": 5, "disagree": 0, "too_close_to_tell": 23}, "mean_difference": -0.314, "mean_absolute_difference_as_percent_of_the_mean_size": 19.1, "mean_absolute_difference_in_changes_between_members_as_percent_of_their_mean_size": null}, "RPBE against r²SCAN+rVV10": {"on_each_member's_sign": {"agree": 8, "disagree": 0}, "on_each_pair's_order": {"agree": 6, "disagree": 0, "too_close_to_tell": 22}, "mean_difference": -0.25, "mean_absolute_difference_as_percent_of_the_mean_size": 15.2, "mean_absolute_difference_in_changes_between_members_as_percent_of_their_mean_size": null}, "ωB97M-V on a cluster against r²SCAN+rVV10": {"on_each_member's_sign": {"agree": 3, "disagree": 0}, "on_each_pair's_order": {"agree": 1, "disagree": 0, "too_close_to_tell": 2}, "mean_difference": 0.583, "mean_absolute_difference_as_percent_of_the_mean_size": 35.5, "mean_absolute_difference_in_changes_between_members_as_percent_of_their_mean_size": 42.9}}}, {"quantity": "the reaction energy, in eV", "methods_and_checks": [{"for": ["none", "with one B atom as the first atom's partner in its dimer", "with one C atom as the first atom's partner in its dimer"], "about": "Plane-wave PAW DFT on slabs in the DFT code, with no zero-point terms. A learned potential proposed the structures, r²SCAN+rVV10 converged them, and any other method is a single point on those. This sort of step missed our check against measurements. Against 6 measured barriers to the desorption of H₂ from Si, Ge and diamond, and of HCl and HBr from Ge, with zero-point terms added and the lowest of our mechanisms for each, r²SCAN+rVV10 was off by 0.33 eV on average (15% of their mean size), and too high in 4. On the same structures the error was 0.34 eV (15%) in HSE06-D3(BJ), 0.43 eV (19%) in rev-vdW-DF2, 0.49 eV (21%) in RPBE. Of 8 differences over 0.3 eV between those cases, r²SCAN+rVV10 had the right sign in 8, and was off by 0.63 eV (39%) on average. Most of the references rest on desorption peaks with an assumed prefactor, and are uncertain by about 15%. The largest misses, on diamond, are each for one mechanism. RPBE has no dispersion term, so can put a state that dispersion binds, as it does a large adsorbed molecule, far too high. The methods' agreement is therefore also counted without it. A value “on a cluster” is a hybrid's on the slab, corrected to the named method on a cluster that is cut from it, and so isn't independent of that hybrid's."}, {"for": ["with one As atom as the first atom's partner in its dimer", "with one Ga atom as the first atom's partner in its dimer", "with one P atom as the first atom's partner in its dimer", "with one Sb atom as the first atom's partner in its dimer", "with one Sn atom as the first atom's partner in its dimer"], "about": "Plane-wave PAW DFT on slabs in the DFT code, with no zero-point terms. A learned potential proposed the structures, r²SCAN+rVV10 converged them, and any other method is a single point on those. This sort of step missed our check against measurements. Against 6 measured barriers to the desorption of H₂ from Si, Ge and diamond, and of HCl and HBr from Ge, with zero-point terms added and the lowest of our mechanisms for each, r²SCAN+rVV10 was off by 0.33 eV on average (15% of their mean size), and too high in 4. On the same structures the error was 0.34 eV (15%) in HSE06-D3(BJ), 0.43 eV (19%) in rev-vdW-DF2, 0.49 eV (21%) in RPBE. Of 8 differences over 0.3 eV between those cases, r²SCAN+rVV10 had the right sign in 8, and was off by 0.63 eV (39%) on average. Most of the references rest on desorption peaks with an assumed prefactor, and are uncertain by about 15%. The largest misses, on diamond, are each for one mechanism. RPBE has no dispersion term, so can put a state that dispersion binds, as it does a large adsorbed molecule, far too high. The methods' agreement is therefore also counted without it."}], "members": [{"member": "none", "r²SCAN+rVV10": 1.65, "HSE06-D3(BJ)": 1.67, "rev-vdW-DF2": 1.18, "RPBE": 1.08, "ωB97M-V on a cluster": 1.8}, {"member": "with one As atom as the first atom's partner in its dimer", "r²SCAN+rVV10": 1.55, "HSE06-D3(BJ)": 1.56, "rev-vdW-DF2": 1.08, "RPBE": 0.97}, {"member": "with one B atom as the first atom's partner in its dimer", "r²SCAN+rVV10": 1.51, "HSE06-D3(BJ)": 1.59, "rev-vdW-DF2": 1.04, "RPBE": 0.93, "ωB97M-V on a cluster": 1.79}, {"member": "with one C atom as the first atom's partner in its dimer", "r²SCAN+rVV10": 1.62, "HSE06-D3(BJ)": 1.67, "rev-vdW-DF2": 1.14, "RPBE": 1.02, "ωB97M-V on a cluster": 1.78}, {"member": "with one Ga atom as the first atom's partner in its dimer", "r²SCAN+rVV10": 1.52, "HSE06-D3(BJ)": 1.53, "rev-vdW-DF2": 1.04, "RPBE": 0.92}, {"member": "with one P atom as the first atom's partner in its dimer", "r²SCAN+rVV10": 1.51, "HSE06-D3(BJ)": 1.53, "rev-vdW-DF2": 1.04, "RPBE": 0.94}, {"member": "with one Sb atom as the first atom's partner in its dimer", "r²SCAN+rVV10": 1.59, "HSE06-D3(BJ)": 1.6, "rev-vdW-DF2": 1.12, "RPBE": 1.01}, {"member": "with one Sn atom as the first atom's partner in its dimer", "r²SCAN+rVV10": 1.59, "HSE06-D3(BJ)": 1.61, "rev-vdW-DF2": 1.12, "RPBE": 1.01}], "agreement": {"margin": 0.03, "all methods but RPBE and ωB97M-V on a cluster": {"on_each_member's_sign": {"agree": 8, "disagree": 0}, "on_each_pair's_order": {"agree": 16, "disagree": 0, "too_close_to_tell": 12}}, "all methods": {"on_each_member's_sign": {"agree": 8, "disagree": 0}, "on_each_pair's_order": {"agree": 14, "disagree": 0, "too_close_to_tell": 14}}, "HSE06-D3(BJ) against r²SCAN+rVV10": {"on_each_member's_sign": {"agree": 8, "disagree": 0}, "on_each_pair's_order": {"agree": 16, "disagree": 0, "too_close_to_tell": 12}, "mean_difference": 0.0275, "mean_absolute_difference_as_percent_of_the_mean_size": 1.8, "mean_absolute_difference_in_changes_between_members_as_percent_of_their_mean_size": 40.4}, "rev-vdW-DF2 against r²SCAN+rVV10": {"on_each_member's_sign": {"agree": 8, "disagree": 0}, "on_each_pair's_order": {"agree": 20, "disagree": 0, "too_close_to_tell": 8}, "mean_difference": -0.473, "mean_absolute_difference_as_percent_of_the_mean_size": 30.1, "mean_absolute_difference_in_changes_between_members_as_percent_of_their_mean_size": 6.7}, "RPBE against r²SCAN+rVV10": {"on_each_member's_sign": {"agree": 8, "disagree": 0}, "on_each_pair's_order": {"agree": 19, "disagree": 0, "too_close_to_tell": 9}, "mean_difference": -0.583, "mean_absolute_difference_as_percent_of_the_mean_size": 37.2, "mean_absolute_difference_in_changes_between_members_as_percent_of_their_mean_size": 20.2}, "ωB97M-V on a cluster against r²SCAN+rVV10": {"on_each_member's_sign": {"agree": 3, "disagree": 0}, "on_each_pair's_order": {"agree": 0, "disagree": 0, "too_close_to_tell": 3}, "mean_difference": 0.197, "mean_absolute_difference_as_percent_of_the_mean_size": 12.3, "mean_absolute_difference_in_changes_between_members_as_percent_of_their_mean_size": 92.9}}}]}